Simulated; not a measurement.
{"property": "structure and energy of a dislocation's core", "host": "GaN", "host_structure": "wurtzite", "dislocation": "perfect basal screw dislocation", "burgers_vector": "1/3⟨11-20⟩, 3.18 Å long", "line": "⟨11-20⟩", "form": "glide set, reconstructed with a double period", "series": "The perfect basal screw dislocation by host and by form, and the dislocations of GaN.", "cell": "A periodic cell of 288 atoms, 6.4 Å long along the line, has two straight dislocations of opposite sign. Each lies 16 Å from the nearest other, and the cell was strained to cancel its mean stress, except along the line. They were begun undissociated, and the cell is too small for widely split partials.", "method": "Plane-wave PAW DFT, at 0 K, with no vibrations or spin–orbit coupling. Every run has a cutoff of 330 eV (the middle of its fade, and below the program's default for many elements) and Gaussian smearing of 0.01 eV. r²SCAN relaxed the structures, at its own lattice. The values in HSE06 and a dielectric-dependent r²SCAN hybrid (18.4% exact exchange, which is 1/ε∞ in r²SCAN) are single points on those. Each supercell's energy follows the DFT code's search for lower electronic states, magnetic ones included. Forces are under 0.005 eV/Å on a 1×1×2 k-mesh that is shifted by a quarter step. The final energies and bands are on Γ-centred meshes, of 1×1×6 in r²SCAN, and 1×1×4 in HSE06 and the dielectric-dependent r²SCAN hybrid.", "search": "Classical potentials, fitted to other crystals of this sort or to this one, relaxed 5730 starts from elasticity, some after heating. DFT relaxed 2 of their low or well-known forms. The learned potential PET-MAD then relaxed 320 random leaps from the lowest, and DFT relaxed 1 of its other forms. Only neutral, stoichiometric cells of this period were tried.", "definition": "Energies are for each Å of one dislocation, as the mean of the two. The excess is over the same atoms in the perfect crystal, and depends on this cell. The core's energy is that less the array's anisotropic elastic energy, such that a lone dipole of width d along x has 2 E_core + 2 K ln(d/b). So it depends on the choice of b as the core's radius. The excess volume is the cell's over the crystal's for the same atoms, at the crystal's length along the line. Forms are compared by the core's energy, with r²SCAN's elastic energies in every method.", "known_errors": "This kind of calculation missed its check against measurements. Only 4 of 11 HSE06 level depths were within a factor of 1.5 (median error 61%), and those of partials in CdTe, ZnSe and GaN, which charge each other in these cells, were 680–850% too deep. r²SCAN matched 9 of 11 imaged forms, no better than guessing, missing AlN's edge and GaN's mixed core. Two spacings in CdTe were 1% and 11% too wide. Energies and bond lengths are unchecked. For the lowest forms of 12 partials and Lomer dislocations, a cell with 1.8 times the atoms changed the core's energy by 0.005 eV/Å (2%) on average, and the array's HSE06 gap by 0.05 eV (5%). Split and metallic cores can change several times as much. In 19 random cases, twice as many leaps from another seed found a lower form twice, by up to 0.015 eV/Å (4%), and once missed the first search's, by 0.07 eV/Å (12%). In 58 tests of r²SCAN, PBEsol and RPBE on small cells, these settings gave forces within 0.5% of those at 600 eV with the default cores.", "doubts": ["Some of these results are doubtful; see the notes after them."], "excess_energy_eV_per_ang": {"r²SCAN": 1.584, "HSE06": 1.599, "dielectric-dependent r²SCAN hybrid": 1.685}, "agreement": "They span 0.101 eV/Å, or 6% of their mean size.", "in_r²SCAN": {"core_energy_eV_per_ang": 1.026, "elastic_energy_eV_per_ang": 0.558, "prefactor_K_eV_per_ang": 0.536, "excess_volume_ang3_per_ang": 1.5, "crystal": {"lattice_ang": {"a": 3.184, "c": 5.184}, "stiffness_GPa": {"C11": 364, "C12": 133, "C13": 95, "C33": 401, "C44": 98}}}, "forms": {"energy_over_r²SCAN's_lowest_form_eV_per_ang": {"shuffle set, in the middle of a six-membered ring (rings as seen along the line)": {"r²SCAN": 0.0, "HSE06": 0.0, "dielectric-dependent r²SCAN hybrid": 0.0}, "glide set, reconstructed with a double period": {"r²SCAN": 0.229, "HSE06": 0.214, "dielectric-dependent r²SCAN hybrid": 0.24}}, "agreement": "No method puts another form more than 0.005 eV/Å below r²SCAN's lowest."}, "Kohn_Sham_levels": {"about": "In eV above the perfect crystal's valence edge, as the potential at the atoms farthest from the cores places it, and at the mesh's k-points. They include the shifts from the array's strain. Where has_gap is false, bands overlap or are partly filled. bands has up to four filled and four empty ones that reach into the gap (in a magnetic cell each is one spin's), each as its lowest and highest level, its filling, and at its end nearest mid-gap its shares within 2.3 bonds of each core (where an even spread gives 0.13).", "r²SCAN": {"crystal's_gap": 2.37, "highest_filled_level": 0.66, "lowest_empty_level": 2.34, "has_gap": true}, "HSE06": {"crystal's_gap": 3.21, "highest_filled_level": 0.87, "lowest_empty_level": 3.17, "has_gap": true, "bands": [[-0.16, 0.1, 1.0, 0.12, 0.13], [-0.14, 0.1, 1.0, 0.12, 0.12], [0.6, 0.83, 1.0, 0.45, 0.43], [0.6, 0.87, 1.0, 0.43, 0.45]]}, "dielectric-dependent r²SCAN hybrid": {"crystal's_gap": 3.7, "highest_filled_level": 0.86, "lowest_empty_level": 3.66, "has_gap": true}}, "structure_in_r²SCAN": {"about": "z is along the line, and y normal to (0001). The atoms nearest to a core are given as element, x, y and z in Å from its middle, and Löwdin charge in e (less the cell's mean). Atoms count as bonded within 1.2 times the crystal's bond, and like ones that share no unlike neighbour within 1.22 times their covalent radii's sum and 1.4 bonds (1.5 if both lack a neighbour).", "cell_ang": [[16.68, -15.56, 1.59], [16.59, 15.56, -1.59], [0.0, 0.0, 6.37]], "one of the two cores": {"period_ang": 6.37, "in_6.37_ang_of_line": {"rings_of_3_4_5_or_7_atoms": {"5": 4, "7": 8}, "atoms_without_their_four_usual_neighbours": {"Ga bonded to 1 Ga and 3 N": 2, "N bonded to 3 Ga and 1 N": 2}}, "shortest_and_longest_bonds_ang": {"Ga–N": [1.89, 2.12], "N–N": [1.55, 1.55], "Ga–Ga": [2.54, 2.54]}, "least_and_greatest_bond_angle_deg": [86, 133], "least_and_greatest_Voronoi_volume_percent_over_the_crystal's": [-10.9, 18.8], "atoms": ["N 0.47 -0.37 2.00 -0.53", "N 0.54 -0.31 0.46 -0.54", "Ga -0.77 0.54 5.67 0.52", "Ga -0.81 0.53 3.13 0.54", "Ga 2.13 0.43 3.05 0.82", "Ga 0.33 -2.15 5.82 0.81", "Ga 0.31 -2.25 2.47 0.83", "Ga 2.24 0.46 0.03 0.83", "N -2.51 -0.19 6.27 -0.82", "N -0.75 2.41 2.50 -0.82", "N -0.73 2.50 5.68 -0.83", "N -2.61 -0.21 3.10 -0.83", "N -0.64 -2.70 4.08 -0.80", "N -0.72 -2.86 0.88 -0.84", "N 3.00 -0.21 4.69 -0.82", "Ga 0.24 3.01 0.86 0.84", "Ga 0.24 3.06 4.02 0.83", "N 2.05 2.37 3.56 -0.82", "N 2.09 2.40 0.41 -0.83", "N 3.22 -0.22 1.54 -0.84", "Ga -2.50 -2.13 0.39 0.85", "Ga -2.50 -2.13 3.58 0.85", "Ga -3.45 0.47 1.46 0.82", "Ga -3.51 0.46 4.68 0.82", "N 2.15 -2.82 6.00 -0.83", "N 2.15 -2.83 2.79 -0.84"]}}, "notes_on_the_results": {"doubts": ["In HSE06 the lowest form narrows the gap by 0.39 eV, about 200% more than the 0.128 eV from cathodoluminescence (J. Appl. Phys. 131, 125707)."]}, "run_times": ["r²SCAN relaxations of a clean dipole's atoms and cell, in the DFT code, 2 runs (288 atoms): 395 to 399 s each on 16 vCPUs (AMD EPYC).", "r²SCAN single point of a clean dipole, with a search for lower electronic states, in the DFT code (288 atoms): 267 s on 16 vCPUs (AMD EPYC).", "HSE06 single point of a clean dipole, with a search for lower electronic states, in the DFT code (288 atoms): 34 s on one H200.", "dielectric-dependent r²SCAN hybrid single point of a clean dipole, with a search for lower electronic states, in the DFT code (288 atoms): 42 s on one H200.", "a search for other forms of the cores, with the learned potential PET-MAD, 2 runs (288 atoms): 588 to 596 s each on 16 vCPUs (AMD EPYC, Intel Xeon).", "r²SCAN single point of the perfect supercell, with a search for lower electronic states, in the DFT code (288 atoms): 204 s on 16 vCPUs (AMD EPYC).", "HSE06 single point of the perfect supercell, with a search for lower electronic states, in the DFT code (288 atoms): 27 s on one H200.", "dielectric-dependent r²SCAN hybrid single point of the perfect supercell, with a search for lower electronic states, in the DFT code (288 atoms): 42 s on one H200."]}